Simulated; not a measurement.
{"formula": "Bi2MnTe4", "space_group": "R-3m", "property": "relaxed structure and ground state", "method": {"name": "PBEsol", "program": "dft", "in_general": "The crystal is relaxed with density functional theory in a plane-wave PAW code, using PBEsol, a GGA functional, with spin. DFT starts from a learned potential's guess (PET-MAD or PET-OMat) where that lies near the starting structure, and from the starting structure too where the guess goes far. A few collinear magnetic orders are tried wherever a moment survives, and the relaxation keeps the starting symmetry unless such an order lowers it. All this is at 0 K, for perfectly ordered crystals, without zero-point energy, spin–orbit coupling, a Hubbard U or long-range dispersion forces.", "caveats": ["Spin–orbit coupling, which is left out, may narrow or close this gap. In our tests on 266 insulators with bismuth, pooled over methods from PBE and r²SCAN to hybrids and G₀W₀, it took 0.45 eV off the gap in the median, and up to 1.7."]}, "caution": "Some of these results are doubtful; see the notes after them.", "structure": {"cell": {"a": 4.272, "c": 40.385}, "sites": [["Bi", "6c", 0, 0, 0.4225], ["Mn", "3a", 0, 0, 0], ["Te", "6c", 0, 0, 0.1328], ["Te", "6c", 0, 0, 0.297]], "relaxed_in": "PBEsol", "starting_structure": "a measured one from the Crystallography Open Database", "before_relaxation": {"space_group": "R-3m", "cell": {"a": 4.334, "c": 40.91}, "sites": [["Bi", "6c", 0, 0, 0.4249], ["Mn", "3a", 0, 0, 0], ["Te", "6c", 0, 0, 0.1333], ["Te", "6c", 0, 0, 0.2944]]}}, "values": {"volume_Å3_per_atom": 30.4, "density_g_per_cm3": 7.67, "formation_energy_eV_per_atom": -0.131, "band_gap_eV": 0.25, "least_direct_gap_eV": 0.46, "magnetic_order": "antiferromagnetic", "net_spin_moment_μB_per_formula_unit": 0.0, "largest_atomic_spin_moment_μB": 4.15}, "measured": ["Measured at an unlisted temperature: a = 4.334 Å and c = 40.910 Å (Lee et al., CrystEngComm, 2013; COD 7210230). The relaxed volume is 4.1% smaller. In the measured cell, the relaxed fractional coordinates put every atom within 0.11 Å of its measured place."], "notes_on_the_results": {"notes": ["Relaxed Bi₂MnTe₄: space group R-3m, 7 atoms in the primitive cell, 30.40 Å³ per atom, 7.67 g/cm³", "Neighbours: Bi has 6 Te (3 at 3.03 and 3 at 3.26 Å) [BiTe₆ octahedron, angles 82 to 94°]. Mn has 6 Te at 2.87 Å [MnTe₆ octahedron, angles 84 to 96°]. Te1 has 3 Bi at 3.03 Å. Te2 has 3 Mn at 2.87 Å and 3 Bi at 3.26 Å.", "The strongest bonds, judged by their lengths, form layers, and the shortest contact between those is Te–Te at 3.69 Å.", "DFT ends in this structure both from the starting structure and from a learned potential's guess.", "Formation energy: −0.131 eV per atom, from rhombohedral Bi (space group R-3m), α-Mn (space group I-43m, taken as ferrimagnetic, unlike the real metal) and trigonal Te (space group P3_121).", "Magnetism: antiferromagnetic, with no net moment. Spins are opposed in 2/3 of the Mn–Mn pairs at 4.27 Å. The spins form alternating (101) layers, 3.7 Å apart. The moments within atomic spheres, whose radii are about 0.4 of each atom's shortest bond and so grow with it, are Mn ±4.15 μB.", "This is the lowest state found from five collinear starts. On the structure relaxed from parallel spins, rougher runs with fewer k-points give the states these energies in meV per Mn, by the share of Mn–Mn pairs that are opposed: this order (2/3 at 4.28 Å, 2/3 at 7.41 Å and 1/3 at 13.77 Å), −26; 2/3 at 4.28 Å, 1/3 at 7.41 Å and 2/3 at 13.77 Å, −26; 2/3 at 4.28 Å, 2/3 at 7.41 Å and 2/3 at 13.77 Å, −19.6; none at 4.28 Å, none at 7.41 Å and all at 13.77 Å, −8.5; parallel, 0. With each relaxed and with the full k-points, this state lies 30 meV per Mn below parallel spins.", "By our own fit to the orders' energies, the Mn–Mn pairs at 4.28 Å favour opposed spins, yet this order has 1/3 of them parallel. So a non-collinear order, which this search leaves out, is likely to be lower.", "This order strains the crystal by up to 0.2% and shifts atoms by up to 0.01 Å, which is averaged out in the structure above. Before that averaging, Mn has 6 Te (4 at 2.86 and 2 at 2.88 Å).", "Band gap (PBEsol): 0.25 eV, indirect. The least direct gap is 0.46 eV. That is in the zone of the magnetic cell, which is twice as large as the crystal's primitive cell and folds its bands. Spin–orbit coupling, which is left out, may narrow or close this gap. In our tests on 266 insulators with bismuth, pooled over methods from PBE and r²SCAN to hybrids and G₀W₀, it took 0.45 eV off the gap in the median, and up to 1.7."]}, "run_times": {"this_calculation": ["PBEsol single point, 10 runs (spin-polarised): from 5 s (7 atoms, 98 k-points, light settings) to 43 s (14 atoms, 64 k-points, light settings) on 4 vCPUs, summing to 2.6 min.", "PBEsol single point (28 atoms, 32 k-points, spin-polarised, light settings): 19 s on 16 vCPUs (AMD EPYC).", "PBEsol relaxation, 3 runs (7 atoms, spin-polarised): from 28 s (49 k-points, 5 steps) to 2.5 min (100 k-points, 12 steps) on 4 vCPUs (Intel Xeon), summing to 3.5 min.", "PBEsol relaxation, 3 runs (spin-polarised): from 17 s (7 atoms, 196 k-points, 7 steps) to 52 s (14 atoms, 96 k-points, 2 steps) on 16 vCPUs, summing to 96 s.", "PBEsol single point with band energies, 2 runs (14 atoms, 96 k-points, spin-polarised): 14 s (bands at 14 k-points) and 33 s (bands at 111 k-points) on 16 vCPUs (AMD EPYC).", "Together these used 68 vCPU-minutes."]}}